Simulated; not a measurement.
{"formula": "In4SnS4", "space_group": "Pa-3", "property": "Mössbauer parameters", "of": {"nucleus": "119Sn"}, "method": {"name": "r²SCAN+rVV10", "program": "dft", "known_error": "In our tests its isomer shifts missed 27 measured ones by 0.12 mm/s on average, and its splittings were typically a quarter off, and too large for tin(II)."}, "notes": ["The parameters are for atoms at rest. Velocities are for the γ ray of 23.87 keV. The splitting has the sign of eQVzz, for the excited level's tabulated quadrupole moment Q of −132 mb (Stone, IAEA, INDC(NDS)-0833, 2021).", "The isomer shift is against CaSnO₃ or SnO₂, from the density at the nucleus by a straight line that is fitted to the measured shifts of 27 sites. How well it ranks similar crystals hasn't been tested.", "Spin–orbit coupling is left out, which can move the gradients at and beside In and Sn. In our tests it moved some heavy elements' by next to nothing, and Bi's in Bi₂Se₃ by over half.", "The remaining notes are on the crystal's structure and ground state.", "The gap in r²SCAN+rVV10 is typically 20 to 30% too narrow, by our tests."], "values": {"sites": {"Sn": {"isomer_shift_mm_per_s": 1.86, "quadrupole_splitting_mm_per_s": 0.01, "Vzz_1e21_V_per_m2": -0.112, "asymmetry": 0, "Vzz_axis": "along ⟨111⟩ (towards a neighbouring In)"}}}, "structure": {"cell": {"a": 12.416}, "sites": [["In", "8c", 0.2287, 0.2287, 0.2287], ["In", "24d", 0.0267, 0.5676, 0.7304], ["Sn", "8c", 0.0995, 0.0995, 0.0995], ["S", "8c", 0.4248, 0.4248, 0.4248], ["S", "24d", 0.073, 0.741, 0.176]], "relaxed_in": "r²SCAN+rVV10", "starting_structure": "a calculated one from the Materials Project"}, "ground_state": {"method": "r²SCAN+rVV10", "program": "dft", "energy_above_hull_meV_per_atom": 0, "magnetic_order": "none"}, "notes_on_the_results": {"notes": ["By Löwdin's projections, Sn's valence shell holds 1.26 s and 2.82 p electrons, of which the p orbital along the axis of Vzz holds 0.95 electrons, and the two across it 0.93 each on average. These counts move charge from anions to cations, so they compare only between sites with like neighbours, and to about 0.03 electron. In our tests an imbalance of under 0.2 electron followed the gradient poorly. In a few test crystals an s electron was worth about +3.6 mm/s of shift, and a p electron −0.4."]}, "run_times": {"this_property": ["r²SCAN+rVV10 single point with electric field gradients (72 atoms, 3×3×3 k-mesh): 37 s on 16 vCPUs (AMD EPYC).", "r²SCAN+rVV10 single point (72 atoms, 3×3×3 k-mesh): 56 s on 16 vCPUs (AMD EPYC).", "Together these used 25 vCPU-minutes."]}}